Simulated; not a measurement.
{"formula": "CaAu2F8", "space_group": "P4/mcc", "property": "electronic permittivity and Born charges", "method": {"name": "HSE06 perturbation theory, with the ions held, on the structure from r²SCAN", "program": "dft", "known_error": "In our tests of HSE06 on 19 crystals without moments, the electronic permittivity was typically 2% from the measured one, and at worst 35% too low."}, "notes": ["The indices and the reflectance, at normal incidence, hold well below the gap and above the vibrations, and the polarisability is by Clausius and Mossotti's relation. A single permittivity is a mean over directions, and the single index and the reflectance follow from the mean electronic permittivity. The principal indices are listed lowest first, and the birefringence is their spread.", "Tensors have x along a and y in the plane of a and b, and a Born tensor is that of the atom at its site's listed position, with a row for each direction of the field.", "The structure's stability wasn't tested in HSE06.", "The values leave out spin–orbit coupling.", "The remaining notes are on the crystal's structure and ground state.", "In our tests on compounds of Rh, Ir, Pd, Pt or Au with oxygen or a halogen, the gap in r²SCAN was typically 30 to 50% narrower than HSE06's, which may itself be too wide."], "structure": {"cell": {"a": 5.806, "c": 10.513}, "sites": [["Ca", "2a", 0, 0, 0.25], ["Au", "4e", 0, 0.5, 0], ["F", "16n", 0.1417, 0.3072, 0.1278]], "relaxed_in": "r²SCAN", "starting_structure": "a guess, made by putting other elements into another crystal's structure, and relaxing or resizing it with learned potentials"}, "values": {"electronic_permittivity": 2.32, "refractive_index": 1.52, "principal_refractive_indices": [1.508, 1.508, 1.557], "birefringence": 0.049, "reflectance_below_the_gap": 0.043, "electronic_polarisability_Å3_per_formula_unit": 12.9, "electronic_permittivity_tensor": [[2.27, 0, 0], [0, 2.27, 0], [0, 0, 2.42]], "born_charges_e": [{"site": "Ca", "mean": 2.73, "tensor": [[2.55, 0, 0], [0, 2.55, 0], [0, 0, 3.07]]}, {"site": "Au", "mean": 2.32, "tensor": [[1.69, -0.66, 0], [-0.87, 2.7, 0], [0, 0, 2.58]]}, {"site": "F", "mean": -0.92, "tensor": [[-0.64, 0.29, -0.24], [0.22, -1.1, 0.61], [-0.17, 0.61, -1.03]]}]}, "ground_state": {"method": "r²SCAN", "program": "dft", "energy_above_hull_meV_per_atom": 0, "magnetic_order": "none"}, "run_times": {"this_property": ["HSE06 single point (22 atoms, 18 k-points): 25 s on 16 vCPUs (Intel Xeon).", "HSE06 DFPT permittivity and Born charges with their ground state (22 atoms, 18 k-points, further k-points of its own for the field's response): 61 s on 32 vCPUs (Intel Xeon).", "Together these used 39 vCPU-minutes."]}}